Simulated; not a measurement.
{"formula": "CaAg2TiS4", "space_group": "I-42m", "property": "orbital make-up of the electronic states", "method": {"name": "r²SCAN, with Löwdin's projections of the states", "program": "our DFT code", "known_error": "In our tests on 61 crystals, our DFT code and VASP agreed within 0.05 eV on a centre and 1 point on a share nine times in ten, but another choice of orbitals often changes a share by 10 to 60% of itself, and typically moves a centre by 0.1 eV, or by 0.3 for an early metal's d and 0.7 for a metal's p."}, "notes": ["Our DFT code projects the states on free atoms' orbitals, made orthogonal by Löwdin's method, and our own script averages over energy, so counts and shares are approximate.", "A shell's centre is the mean energy of the middle 80% of its filled states, over all its element's atoms, and its marks are the means around their 10% and 90% points. Its count includes its share of the bonds, so a formally empty shell has one too.", "Energies are from the valence-band top, and states are counted down to −12 eV, or −17 for Ti 3d and S 3p. A shell may have gaps between its marks, so its centre is a mean and needn't be a level. Weight in a distant band can pull a mark far out, and the centre too.", "The shares of the highest filled and the lowest empty state are means over any states that are degenerate with them. Those within 0.3 eV can differ, since a flatter band nearby can outweigh that state.", "The rest of the states lies in shells that aren't named, such as most elements' outer s, or in no orbital, as between the atoms. Most metals' empty p shells aren't projected on, so their neighbours' counts and shares take in part of that weight.", "The empty d shell of Ca is projected on for the shares, and not for the counts.", "The d shell of Ca is wide enough to take in part of the neighbours' states, so its weight in the filled states can be too high.", "The remaining notes are on the crystal's structure and ground state.", "r²SCAN puts Cu's and Ag's filled d levels too high, so such a compound's gap is typically 0.6 to 1.1 eV too narrow, and can close."], "values": {"filled_shells": {"Ag 4d": {"electrons_per_atom": 9.8, "centre_eV": -3.06, "lower_mark_eV": -4.2, "upper_mark_eV": -1.1}, "Ti 3d": {"electrons_per_atom": 2.6, "centre_eV": -2.39, "lower_mark_eV": null, "upper_mark_eV": -0.8}, "S 3p": {"electrons_per_atom": 5.0, "centre_eV": -2.57, "lower_mark_eV": -4.1, "upper_mark_eV": -0.6}}, "shares_within_0.3_eV_of_the_valence_band_top_percent": {"S 3p": 65, "Ag 4d": 28, "Ti 3d": 3, "Ca 3d": 2, "the rest": 3}, "shares_within_0.3_eV_of_the_conduction_band_bottom_percent": {"Ti 3d": 77, "S 3p": 7, "Ca 3d": 2, "Ag 4d": 1, "the rest": 13}, "shares_of_the_highest_filled_state_percent": {"S 3p": 69, "Ag 4d": 24, "Ti 3d": 3, "Ca 3d": 1, "the rest": 3}, "shares_of_the_lowest_empty_state_percent": {"Ti 3d": 84, "S 3p": 1, "Ca 3d": 1, "the rest": 14}}, "structure": {"cell": {"a": 6.052, "c": 10.598}, "sites": [["Ag", "4d", 0, 0.5, 0.25], ["Ca", "2a", 0, 0, 0], ["Ti", "2b", 0, 0, 0.5], ["S", "8i", 0.218, 0.218, 0.3775]], "relaxed_in": "r²SCAN", "starting_structure": "a calculated one from the Alexandria database"}, "ground_state": {"method": "r²SCAN", "program": "our DFT code", "energy_above_hull_meV_per_atom": 69, "magnetic_order": "none"}, "notes_on_the_results": {"notes": ["Part of Ti 3d lies far down, among the s bands, which pull its lower mark down to −6.6 eV, so that isn't given as a value."]}, "run_times": {"this_property": ["Our DFT code, r²SCAN single point with density of states, 2 runs (8 atoms, 5×5×5 k-mesh, 11×11×11 k-mesh for the density of states): 16 s each on 16 vCPUs (AMD EPYC).", "Of these, the runs added for the analysis of the shells (methods run: r²SCAN) used 4.3 vCPU-minutes.", "Of these, the runs added for the analysis of the band edges (methods run: r²SCAN) used 4.3 vCPU-minutes.", "A calculation may also rest on runs that weren't added for it."]}}